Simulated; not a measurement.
{"formula": "Cs2Zr(AsO4)2", "space_group": "P-3", "property": "relaxed structure and formation energy", "method": {"name": "r²SCAN", "program": "dft", "known_error": "On oxides and halides in our tests, it missed measured formation enthalpies by 0.07 eV per atom and volumes by 1% on average. Its competing phases and elements may have used any of our builds. Put on one zero, their energies agreed within 0.13 meV per atom in nine of ten, but about one magnetic run in fifty ended in another state."}, "notes": ["A learned potential took the relaxation's first steps, and DFT finished it. No distortion of lower symmetry was looked for, except any that an order of spins or orbitals brings, so the crystal may be unstable against one.", "The hull is built from a list of measured and predicted phases of these elements, in the same method. Most of those were relaxed by a learned potential and then loosely by DFT, which in a few left the potential's cell as it was.", "In our tests the cohesive energies of 22 transition metals missed by 0.4 eV per atom on average, and a compound carries its elements' errors in proportion.", "A label such as O1 counts that element's sites, in the structure's order.", "The formation energy is relative to bcc Cs, ω-Zr (lower in r²SCAN than its usual form), black As (not its usual form) and O₂ molecules.", "Our list of phases has no other structure of this formula, so none was compared.", "The gap in r²SCAN is typically 20 to 30% too narrow, by our tests."], "structure": {"cell": {"a": 5.496, "c": 9.89}, "sites": [["Cs", "2d", "1/3", "2/3", 0.3512], ["Zr", "1a", 0, 0, 0], ["As", "2d", "1/3", "2/3", 0.8222], ["O", "2d", "1/3", "2/3", 0.654], ["O", "6g", 0.0886, 0.3449, 0.8784]], "relaxed_in": "r²SCAN", "before_relaxation": {"source": "a guess, made by putting other elements into another crystal's structure, and relaxing or resizing it with learned potentials", "space_group": "P-3", "cell": {"a": 5.511, "c": 9.802}, "sites": [["Cs", "2d", "1/3", "2/3", 0.3498], ["Zr", "1a", 0, 0, 0], ["As", "2d", "1/3", "2/3", 0.8211], ["O", "2d", "1/3", "2/3", 0.6513], ["O", "6g", 0.0894, 0.345, 0.8779]]}}, "values": {"formation_energy_eV_per_atom": -2.187, "energy_above_hull_meV_per_atom": 0, "cohesive_energy_eV_per_atom": 4.92, "band_gap_eV": 4.99, "gap_is_direct": true, "least_direct_gap_eV": 4.99, "density_g_per_cm3": 4.07, "volume_Å3_per_atom": 19.9, "magnetic_order": "none", "dimensions_of_bonding": 3, "is_polar": false, "nearest_neighbours_Å": {"As–O": 1.66, "Zr–O": 2.09, "Cs–O": 2.99}, "neighbours": {"Cs": "7 O (1 at 2.99, 3 at 3.17 and 3 at 3.22 Å) [3 more O at 3.93 Å]", "Zr": "6 O at 2.09 Å [ZrO₆ octahedron]", "As": "4 O (1 at 1.66 and 3 at 1.69 Å) [AsO₄ tetrahedron]", "O1": "1 As at 1.66 Å and 4 Cs (1 at 2.99 and 3 at 3.17 Å)", "O2": "1 As at 1.69 Å, 1 Zr at 2.09 Å (As–O–Zr 147°) and 1 Cs at 3.22 Å"}, "shortest_distances_of_other_pairs_Å": {"Cs–As": 3.61}, "lowest_mixture_of_other_formulas": [{"formula": "Cs5As3O10", "space_group": "P2_12_12_1", "share_of_atoms": 0.346, "formation_energy_eV_per_atom": -1.785, "structure_is_by_analogy": true}, {"formula": "CsZr2(AsO4)3", "space_group": "R-3c", "share_of_atoms": 0.346, "formation_energy_eV_per_atom": -2.291, "structure_is_from": "OQMD"}, {"formula": "CsZrO(AsO4)", "space_group": "Pna2_1", "share_of_atoms": 0.308, "formation_energy_eV_per_atom": -2.492, "structure_is_by_analogy": true}], "energy_above_that_mixture_meV_per_atom": -10}, "notes_on_the_results": {"notes": ["Through its 6 O, Zr shares corners with 6 As. Through its 4 O, As shares corners with 3 Zr. That count leaves out Cs.", "The relaxed crystal is itself among the listed phases, one built by analogy with a form of Cs₂ZrP₂O₈.", "No moments survive from a start with parallel spins.", "The band gap is direct, at Γ. The valence bands are as high at a point near k = (0.67, −0.33, 0.36), to within 0.01 eV. Here k is in the reciprocal axes of the conventional cell."]}, "run_times": {"relaxation_and_ground_state": ["The learned potential PET-MAD, first guess at the structure, which DFT may not use (13 atoms): 13 s on 4 vCPUs (Intel Xeon).", "r²SCAN single point, 2 runs (13 atoms): 19 s (48 k-points, spin-polarised) and 22 s (196 k-points) on 4 vCPUs (Intel Xeon).", "r²SCAN relaxation (13 atoms, 48 k-points, 4 steps): 21 s on 4 vCPUs (Intel Xeon).", "r²SCAN single point with band energies (13 atoms, 48 k-points, bands at 65 k-points): 5 s on 16 vCPUs (AMD EPYC).", "r²SCAN single point with band energies (13 atoms, 48 k-points, bands at 25 k-points): 15 s on 4 vCPUs (Intel Xeon).", "Together these used 7.3 vCPU-minutes."]}}